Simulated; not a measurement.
{"formula": "Ti4Ir3Cu", "space_group": "Fmmm", "property": "orbital make-up of the electronic states", "method": {"name": "r²SCAN, with Löwdin's projections of the states", "program": "our DFT code", "known_error": "In our tests on 61 crystals, our DFT code and VASP agreed within 0.05 eV on a centre and 1 point on a share nine times in ten, but another choice of orbitals often changes a share by 10 to 60% of itself, and typically moves a centre by 0.1 eV, or by 0.3 for an early metal's d and 0.7 for a metal's p."}, "notes": ["Our DFT code projects the states on free atoms' orbitals, made orthogonal by Löwdin's method, and our own script averages over energy, so counts and shares are approximate.", "A shell's centre is the mean energy of the middle 80% of its filled states, over all its element's atoms, and its marks are the means around their 10% and 90% points. Its count includes its share of the bonds, so a formally empty shell has one too.", "Energies are from the Fermi level, and states are counted down to −12 eV, or −17 for Ti 3d. A shell may have gaps between its marks, so its centre is a mean and needn't be a level. Weight in a distant band can pull a mark far out, and the centre too.", "Densities of states are of both spins, and are converged to about 5%, except beside narrow peaks and in dips. Those at the Fermi level are averaged over about 0.1 eV, so beside a steep edge they take in its tail.", "The rest of the states lies in shells that aren't named, such as most elements' outer s, or in no orbital, as between the atoms. Most metals' empty p shells aren't projected on, so their neighbours' counts and shares take in part of that weight.", "These states are calculated without spin–orbit coupling, which would split Ir 5d."], "structure": {"cell": {"a": 5.934, "b": 6.73, "c": 11.777}, "sites": [["Ti", "16j", 0.25, 0.25, 0.1243], ["Ir", "4a", 0, 0, 0], ["Ir", "8i", 0, 0, 0.255], ["Cu", "4b", 0, 0, 0.5]], "relaxed_in": "r²SCAN", "starting_structure": "a calculated one from the Alexandria database"}, "values": {"filled_shells": {"Ti 3d": {"electrons_per_atom": 2.9, "centre_eV": -2.71, "lower_mark_eV": -5.3, "upper_mark_eV": -0.3}, "Ir 5d": {"electrons_per_atom": 8.0, "centre_eV": -3.83, "lower_mark_eV": -5.4, "upper_mark_eV": -2.1}, "Cu 3d": {"electrons_per_atom": 9.7, "centre_eV": -3.5, "lower_mark_eV": -4.6, "upper_mark_eV": -2.3}}, "states_at_the_fermi_level_per_eV_per_atom": 0.7, "mean_states_per_eV_per_atom_in_ranges_from_the_fermi_level": {"−1.5 to 0 eV": 0.56, "−0.3 to 0 eV": 0.6, "0 to 0.3 eV": 0.86, "0 to 1.5 eV": 1.36}, "shares_at_the_fermi_level_percent": {"Ti 3d": 69, "Ir 5d": 17, "Cu 3d": 2, "the rest": 12}, "states_at_the_fermi_level_per_eV_per_atom_of_its_element": {"Ti 3d": 0.96, "Ir 5d": 0.32, "Cu 3d": 0.089}}, "ground_state": {"method": "r²SCAN", "program": "our DFT code", "energy_above_hull_meV_per_atom": 20, "magnetic_order": "none"}, "notes_on_the_results": {"notes": ["Within 1.5 eV of the Fermi level the density of states, per eV and atom and averaged over about 0.1 eV, is highest (1.71) at +0.70 eV. Within 1.5 eV of the Fermi level it is lowest (0.39) at −1.35 eV."]}, "run_times": {"this_property": ["Our DFT code, r²SCAN single point with density of states (8 atoms, 9×9×9 k-mesh, 16×16×16 k-mesh for the density of states): 29 s on 16 vCPUs (AMD EPYC)."]}}